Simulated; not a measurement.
{"formula": "PaTl3Po4", "space_group": "Cmmm", "property": "electric field gradients and quadrupole couplings", "method": {"name": "r²SCAN+rVV10", "program": "dft", "known_error": "In our tests on 74 crystals, 83 quadrupole couplings of various elements lay typically 10% from the measured ones, and within 25% four times in five, though small ones can be far off."}, "notes": ["The gradients are for atoms at rest. Vzz is the tensor's principal value of largest size. A site's number counts its element's sites in the structure's order.", "Spin–orbit coupling is left out, which can move the gradients at and beside Pa, Tl and Po. In our tests it moved some heavy elements' by next to nothing, and Bi's in Bi₂Se₃ by over half.", "The remaining notes are on the crystal's structure and ground state.", "Nearly all the compounds of Po from which the hull is built are copies of like elements' compounds, so a missing competing phase is likelier than usual.", "Few compounds of Pa have been made, so a missing competing phase is likelier than usual.", "Without spin–orbit coupling, the gap in r²SCAN+rVV10 of a compound of Pb, Bi or Po can be far wider than the real one, as it is in PbTe and Bi₂Te₃.", "With spin–orbit coupling a gap in r²SCAN+rVV10 is usually too narrow, so it needn't be nearer the real one than the gap without."], "structure": {"cell": {"a": 9.827, "b": 13.385, "c": 4.6}, "sites": [["Pa", "2a", 0, 0, 0], ["Tl", "2b", 0.5, 0, 0], ["Tl", "4f", 0.25, 0.25, 0.5], ["Po", "4h", 0.2198, 0, 0.5], ["Po", "4i", 0, 0.2255, 0]], "relaxed_in": "r²SCAN+rVV10", "starting_structure": "a guess, made by putting other elements into another crystal's structure, with its cell estimated from like compounds, by learned potentials and a fit to DFT's volumes"}, "values": {"sites": {"Pa": {"Vzz_1e21_V_per_m2": null}, "Tl1": {"Vzz_1e21_V_per_m2": 2.73, "asymmetry": 0.6}, "Tl2": {"Vzz_1e21_V_per_m2": -2.8, "asymmetry": 0.8}, "Po1": {"Vzz_1e21_V_per_m2": -7.13, "asymmetry": 0.31, "Vzz_axis": "along c"}, "Po2": {"Vzz_1e21_V_per_m2": -23.0, "asymmetry": 0.46, "Vzz_axis": "along b (towards a neighbouring Pa)"}}}, "ground_state": {"method": "r²SCAN+rVV10", "program": "dft", "energy_above_hull_meV_per_atom": 22, "magnetic_order": "none"}, "notes_on_the_results": {"notes": ["In 10²¹ V/m², Vzz comes out as −24.1 (asymmetry 0.38) at Pa. That isn't given as a value, since the f shell may be partly filled, and this calculation can't be relied on for which of its orbitals are filled.", "By Löwdin's projections, Po1's p orbital along the axis of Vzz holds 1.41 electrons, and the two across it 1.39 each on average; Po2's p orbital along the axis of Vzz holds 1.42 electrons, and the two across it 1.38 each on average. These counts move charge from anions to cations, so they compare only between sites with like neighbours, and to about 0.03 electron. In our tests an imbalance of under 0.2 electron followed the gradient poorly.", "We haven't compared a gradient at Tl1, Tl2, Po1 and Po2 with measurement, so the known error doesn't cover it.", "The remaining notes are on the crystal's structure and ground state.", "Spin–orbit coupling takes the ground state's density of states at the Fermi level from 0.00 to 0.57 per eV per atom."]}, "run_times": {"this_property": ["r²SCAN+rVV10 single point with electric field gradients (8 atoms, 120 k-points): 39 s on 4 vCPUs (Intel Xeon).", "r²SCAN+rVV10 single point (8 atoms, 120 k-points): 47 s on 4 vCPUs (Intel Xeon).", "Together these used 5.7 vCPU-minutes."]}}